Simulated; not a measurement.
{"material": "β-Al₁.₂₅In₀.₅Ga₀.₂₅O₃/β-Al₀.₅Ga₁.₅O₃ on β-Al₀.₅Ga₁.₅O₃(001)", "family": "junctions of β-Ga₂O₃'s alloys", "design": {"substrate": "beta-Al0.5Ga1.5O3", "face": "001", "first": "beta-Al1.25In0.5Ga0.25O3", "second": "beta-Al0.5Ga1.5O3"}, "junction": "β-Al₁.₂₅In₀.₅Ga₀.₂₅O₃/β-Al₀.₅Ga₁.₅O₃ on β-Al₀.₅Ga₁.₅O₃(001)", "structure": "β-gallia", "substrate": "β-Al₀.₅Ga₁.₅O₃", "face": "(001)", "method": {"program": "dft", "version": "0.2.0 for most permittivities and relaxations of superlattices", "settings": "PAW at 520 eV. Each layer is relaxed in r²SCAN as a strained bulk crystal. Its band edges are those of a dielectric-dependent hybrid, which is PBE0 with its share of exact exchange set once to the inverse of the layer's electronic permittivity in r²SCAN. r²SCAN adds the shifts from a finer k-mesh and from spin–orbit coupling. The potentials at the atoms of an r²SCAN superlattice line up the two layers, whose middles are held while the interfaces relax, and the barriers are the mean of its two interfaces'."}, "check_against_measurements": {"summary": "The barrier for electrons was compared with 10 measured junctions of β-(Al,Ga)₂O₃ on β-Ga₂O₃ (Bhuiyan et al., 2020, 2021 and 2023; Wakabayashi et al., 2018), each a valence offset from photoemission plus measured gaps, with up to 52% Al, which was rounded to eighths. Its mean error was 0.07 eV in a value and 0.12 eV in a change between two junctions, but nine of the ten come from one laboratory and are uncertain by 0.15 to 0.2 eV, and four are on (100), which isn't offered here since its calculated value depends by up to 0.2 eV on where the alloy's cell is cut. The barrier for holes, on which the type of alignment rests, failed its check, and the face's effect, alloys with In or more Al, other substrates and the gaps are unchecked.", "properties": {"barrier for electrons": {"bar": "met", "least_change_taken_as_resolved": "0.2 eV"}}, "failed": {"barrier for holes": "an error in a change of 0.133 eV, against a bar of 0.06 and 0.125 for predicting no change"}}, "warnings": "An alloy is one small ordered cell, the interfaces are undoped, and the atoms don't vibrate. Whether a layer could be grown, or would relax its strain, separate or take another structure, is untested.", "definitions": "The barrier for electrons is the second layer's conduction edge less the first's, and that for holes is the first's valence edge less the second's. Of the four methods, the last is the result, and the only one that the check against measurements speaks of. The substrate only sets the lattice in the plane. Strain is positive under tension, against a lattice that in an alloy is interpolated linearly between calculated ones.", "barriers_from_the_first_layer_into_the_second_eV": {"r²SCAN": {"electrons": -0.056, "holes": 0.126}, "HSE06": {"electrons": 0.021, "holes": 0.12}, "dielectric-dependent hybrid": {"electrons": -0.039, "holes": -0.016}, "that hybrid with spin–orbit coupling": {"electrons": -0.039, "holes": -0.016}}, "calculated_alignment": "between straddling and staggered, as one barrier is under 0.1 eV", "layers": [{"material": "β-Al₁.₂₅In₀.₅Ga₀.₂₅O₃", "is_an_ordered_model_of_an_alloy": true, "strains_along_the_cell_vectors_in_the_plane_percent": [-1.6, -1.47], "principal_strains_in_the_plane_percent": [-1.6, -1.47], "strain_along_the_growth_percent": 1.53, "mean_bonds_A": {"In–O": 2.127, "Al–O": 1.959, "Al–O in tetrahedra": 1.776, "Ga–O in tetrahedra": 1.817}, "electronic_permittivity_r2scan": 3.32, "share_of_exact_exchange": 0.301, "orbitals_of_the_edges_r2scan": {"valence": {"O 2s": 0.005, "O 2p": 0.97, "Al 3p": 0.017}, "conduction": {"O 2s": 0.273, "O 2p": 0.12, "In 5s": 0.273, "In 5p": 0.023, "Al 3s": 0.165, "Al 3p": 0.009, "Ga 4s": 0.137}}, "gap_eV": {"r²SCAN": 3.3, "HSE06": 4.36, "dielectric-dependent hybrid": 5.601, "that hybrid with spin–orbit coupling": 5.603}, "structure_before_relaxing_A": {"symbols": ["O", "O", "O", "O", "O", "O", "O", "O", "O", "O", "O", "O", "In", "Al", "In", "Al", "Al", "Al", "Al", "Ga"], "cell": [[12.142, 0.0, 0.0], [0.0, 3.007, 0.0], [-1.314685, 0.0, 5.700426]], "positions": [[1.858815, 0.0, 0.627047], [7.929815, 1.5035, 0.627047], [5.684558, 0.0, 1.465009], [11.755558, 1.5035, 1.465009], [9.466917, 0.0, 2.491086], [3.395917, 1.5035, 2.491086], [1.360398, 0.0, 3.20934], [7.431398, 1.5035, 3.20934], [5.142757, 0.0, 4.235416], [-0.928243, 1.5035, 4.235416], [8.968501, 0.0, 5.073379], [2.897501, 1.5035, 5.073379], [7.600909, 0.0, 1.789934], [1.529909, 1.5035, 1.789934], [3.226406, 0.0, 3.910492], [9.297406, 1.5035, 3.910492], [10.77971, 0.0, 1.168587], [4.70871, 1.5035, 1.168587], [0.047606, 0.0, 4.531839], [6.118606, 1.5035, 4.531839]]}, "structure_after_relaxing_A": {"symbols": ["O", "O", "O", "O", "O", "O", "O", "O", "O", "O", "O", "O", "In", "Al", "In", "Al", "Al", "Al", "Al", "Ga"], "cell": [[12.142, 0.0, 0.0], [0.0, 3.007, 0.0], [-1.261332, 0.0, 5.734313]], "positions": [[1.674779, -0.0, 0.559259], [8.09934, 1.5035, 0.595648], [5.511111, -0.0, 1.4244], [11.711842, 1.5035, 1.429217], [9.69498, 0.0, 2.617271], [3.263046, 1.5035, 2.265074], [1.18864, -0.0, 3.117682], [7.650609, 1.5035, 3.447327], [5.303041, 0.0, 4.248339], [-0.823317, 1.5035, 4.299639], [9.210798, 0.0, 5.166036], [2.843399, 1.5035, 5.206541], [7.617182, 0.0, 1.928846], [1.387344, 1.5035, 1.6888], [3.217961, -0.0, 3.828416], [9.508581, 1.5035, 4.028086], [10.824168, 0.0, 1.189706], [4.611473, 1.5035, 1.12225], [0.050267, -0.0, 4.540665], [6.261442, 1.5035, 4.639923]]}}, {"material": "β-Al₀.₅Ga₁.₅O₃", "is_an_ordered_model_of_an_alloy": true, "strains_along_the_cell_vectors_in_the_plane_percent": [0.0, 0.0], "principal_strains_in_the_plane_percent": [0.0, 0.0], "strain_along_the_growth_percent": -0.04, "mean_bonds_A": {"Al–O": 1.941, "Ga–O": 1.989, "Ga–O in tetrahedra": 1.843}, "electronic_permittivity_r2scan": 3.56, "share_of_exact_exchange": 0.281, "orbitals_of_the_edges_r2scan": {"valence": {"O 2p": 0.984, "Ga 3d": 0.011}, "conduction": {"O 2s": 0.307, "O 2p": 0.046, "Al 3s": 0.075, "Ga 4s": 0.56, "Ga 4p": 0.012}}, "gap_eV": {"r²SCAN": 3.371, "HSE06": 4.501, "dielectric-dependent hybrid": 5.546, "that hybrid with spin–orbit coupling": 5.547}, "structure_before_relaxing_A": {"symbols": ["O", "O", "O", "O", "O", "O", "O", "O", "O", "O", "O", "O", "Al", "Ga", "Al", "Ga", "Ga", "Ga", "Ga", "Ga"], "cell": [[12.142, 0.0, 0.0], [0.0, 3.007, 0.0], [-1.381025, 0.0, 5.593022]], "positions": [[1.851517, 0.0, 0.615232], [7.922517, 1.5035, 0.615232], [5.667508, 0.0, 1.437407], [11.738508, 1.5035, 1.437407], [9.437926, 0.0, 2.44415], [3.366926, 1.5035, 2.44415], [1.323049, 0.0, 3.148871], [7.394049, 1.5035, 3.148871], [5.093466, 0.0, 4.155615], [-0.977534, 1.5035, 4.155615], [8.909457, 0.0, 4.977789], [2.838457, 1.5035, 4.977789], [7.580078, 0.0, 1.756209], [1.509078, 1.5035, 1.756209], [3.180897, 0.0, 3.836813], [9.251897, 1.5035, 3.836813], [10.76611, 0.0, 1.146569], [4.69511, 1.5035, 1.146569], [-0.005135, 0.0, 4.446452], [6.065865, 1.5035, 4.446452]]}, "structure_after_relaxing_A": {"symbols": ["O", "O", "O", "O", "O", "O", "O", "O", "O", "O", "O", "O", "Al", "Ga", "Al", "Ga", "Ga", "Ga", "Ga", "Ga"], "cell": [[12.142, 0.0, 0.0], [0.0, 3.007, 0.0], [-1.398956, 0.0, 5.590977]], "positions": [[1.877135, 0.0, 0.618716], [7.864359, 1.5035, 0.645407], [5.711244, -0.0, 1.439078], [11.747509, 1.5035, 1.44477], [9.363548, 0.0, 2.403462], [3.390356, 1.5035, 2.484016], [1.379497, -0.0, 3.187515], [7.352688, 1.5035, 3.106961], [5.0318, 0.0, 4.151899], [-1.004464, 1.5035, 4.146208], [8.865909, -0.0, 4.972262], [2.878685, 1.5035, 4.94557], [7.536525, -0.0, 1.753501], [1.518086, 1.5035, 1.78047], [3.20652, 0.0, 3.837476], [9.224958, 1.5035, 3.810507], [10.737857, 0.0, 1.147074], [4.699772, 1.5035, 1.14132], [0.005188, -0.0, 4.443904], [6.043272, 1.5035, 4.449657]]}}], "superlattice": {"thicknesses_A": {"β-Al₀.₅Ga₁.₅O₃": 14.0, "β-Al₁.₂₅In₀.₅Ga₀.₂₅O₃": 14.3}, "atoms_held": [1, 4, 7, 10, 13, 16, 19, 21, 23, 25, 26, 28, 31, 34, 37, 39, 41, 44, 46, 48, 51, 53, 54, 56, 58, 60, 63, 66, 69, 72, 75, 78, 80, 82, 85, 88, 91, 93, 95, 98], "structure_before_relaxing_A": {"symbols": ["O", "O", "O", "O", "O", "O", "O", "O", "O", "O", "O", "O", "O", "O", "O", "O", "O", "O", "O", "O", "O", "O", "O", "O", "O", "O", "O", "O", "O", "O", "Al", "Al", "Al", "Ga", "Ga", "Ga", "Al", "Al", "Ga", "Ga", "Ga", "Ga", "Ga", "Ga", "Ga", "Ga", "Ga", "Ga", "Ga", "Ga", "O", "O", "O", "O", "O", "O", "O", "O", "O", "O", "O", "O", "O", "O", "O", "O", "O", "O", "O", "O", "O", "O", "O", "O", "O", "O", "O", "O", "O", "O", "In", "In", "Al", "Al", "In", "In", "In", "Al", "Al", "Al", "Al", "Al", "Al", "Al", "Al", "Al", "Al", "Ga", "Ga", "Ga"], "cell": [[12.142, 0.0, 0.0], [0.0, 3.007, 0.0], [5.49128, 0.0, 28.313225]], "positions": [[1.877135, 0.0, 0.618716], [12.620179, 0.0, 6.209693], [11.221223, 0.0, 11.80067], [7.864359, 1.5035, 0.645407], [6.465403, 1.5035, 6.236384], [5.066447, 1.5035, 11.827361], [5.711244, 0.0, 1.439078], [4.312288, 0.0, 7.030055], [2.913332, 0.0, 12.621032], [11.747509, 1.5035, 1.44477], [10.348553, 1.5035, 7.035747], [8.949597, 1.5035, 12.626724], [9.363548, 0.0, 2.403462], [7.964592, 0.0, 7.994439], [6.565636, 0.0, 13.585416], [3.390356, 1.5035, 2.484016], [1.9914, 1.5035, 8.074993], [12.734444, 1.5035, 13.66597], [1.379497, 0.0, 3.187515], [12.122541, 0.0, 8.778492], [7.352688, 1.5035, 3.106961], [5.953732, 1.5035, 8.697938], [5.0318, 0.0, 4.151899], [3.632844, 0.0, 9.742876], [11.137536, 1.5035, 4.146208], [9.73858, 1.5035, 9.737185], [8.865909, 0.0, 4.972262], [7.466953, 0.0, 10.563239], [2.878685, 1.5035, 4.94557], [13.621729, 1.5035, 10.536547], [7.536525, 0.0, 1.753501], [6.137569, 0.0, 7.344478], [4.738613, 0.0, 12.935455], [1.518086, 1.5035, 1.78047], [12.26113, 1.5035, 7.371447], [10.862174, 1.5035, 12.962424], [3.20652, 0.0, 3.837476], [13.949564, 0.0, 9.428453], [9.224958, 1.5035, 3.810507], [7.826002, 1.5035, 9.401484], [10.737857, 0.0, 1.147074], [9.338901, 0.0, 6.738051], [7.939945, 0.0, 12.329028], [4.699772, 1.5035, 1.14132], [3.300816, 1.5035, 6.732297], [14.04386, 1.5035, 12.323274], [12.147188, 0.0, 4.443904], [10.748232, 0.0, 10.034881], [6.043272, 1.5035, 4.449657], [4.644316, 1.5035, 10.040634], [9.688723, 0.0, 17.403858], [8.427391, 0.0, 23.138171], [3.971284, 1.5035, 17.440247], [14.851952, 1.5035, 23.17456], [13.525055, 0.0, 18.268999], [12.263723, 0.0, 24.003312], [7.583786, 1.5035, 18.273816], [6.322454, 1.5035, 24.008129], [5.566924, 0.0, 19.46187], [16.447592, 0.0, 25.196183], [11.27699, 1.5035, 19.109673], [10.015658, 1.5035, 24.843986], [10.463916, 0.0, 14.227968], [9.202584, 0.0, 19.962281], [7.941252, 0.0, 25.696594], [4.783885, 1.5035, 14.557613], [15.664553, 1.5035, 20.291926], [14.403221, 1.5035, 26.026239], [14.578317, 0.0, 15.358625], [13.316985, 0.0, 21.092938], [12.055653, 0.0, 26.827251], [8.451959, 1.5035, 15.409925], [7.190627, 1.5035, 21.144238], [5.929295, 1.5035, 26.878551], [6.344074, 0.0, 16.276322], [5.082742, 0.0, 22.010635], [15.96341, 0.0, 27.744948], [12.118675, 1.5035, 16.316827], [10.857343, 1.5035, 22.05114], [9.596011, 1.5035, 27.785453], [15.631126, 0.0, 18.773445], [14.369794, 0.0, 24.507758], [9.401288, 1.5035, 18.533399], [8.139956, 1.5035, 24.267712], [12.493237, 0.0, 14.938702], [11.231905, 0.0, 20.673015], [9.970573, 0.0, 26.407328], [6.641857, 1.5035, 15.138372], [5.380525, 1.5035, 20.872685], [16.261193, 1.5035, 26.606998], [6.696112, 0.0, 18.034305], [5.43478, 0.0, 23.768618], [12.625417, 1.5035, 17.966849], [11.364085, 1.5035, 23.701162], [9.325543, 0.0, 15.650951], [8.064211, 0.0, 21.385264], [6.802879, 0.0, 27.119577], [3.394718, 1.5035, 15.750209], [14.275386, 1.5035, 21.484522], [13.014054, 1.5035, 27.218835]]}, "structure_after_relaxing_A": {"symbols": ["O", "O", "O", "O", "O", "O", "O", "O", "O", "O", "O", "O", "O", "O", "O", "O", "O", "O", "O", "O", "O", "O", "O", "O", "O", "O", "O", "O", "O", "O", "Al", "Al", "Al", "Ga", "Ga", "Ga", "Al", "Al", "Ga", "Ga", "Ga", "Ga", "Ga", "Ga", "Ga", "Ga", "Ga", "Ga", "Ga", "Ga", "O", "O", "O", "O", "O", "O", "O", "O", "O", "O", "O", "O", "O", "O", "O", "O", "O", "O", "O", "O", "O", "O", "O", "O", "O", "O", "O", "O", "O", "O", "In", "In", "Al", "Al", "In", "In", "In", "Al", "Al", "Al", "Al", "Al", "Al", "Al", "Al", "Al", "Al", "Ga", "Ga", "Ga"], "cell": [[12.142, 0.0, 0.0], [0.0, 3.007, 0.0], [5.49128, 0.0, 28.313225]], "positions": [[1.771549, 0.0, 0.506599], [12.620179, 0.0, 6.209693], [11.172388, 0.0, 11.796652], [7.932745, 1.5035, 0.726895], [6.465403, 1.5035, 6.236384], [5.129234, 1.5035, 11.859539], [5.764251, 0.0, 1.425171], [4.312288, 0.0, 7.030055], [3.006024, -0.0, 12.69882], [11.724408, 1.5035, 1.486772], [10.348553, 1.5035, 7.035747], [8.907512, 1.5035, 12.562849], [9.389153, -0.0, 2.425929], [7.964592, 0.0, 7.994439], [6.660085, -0.0, 13.696118], [3.367623, 1.5035, 2.473332], [1.9914, 1.5035, 8.074993], [12.738959, 1.5035, 13.505748], [1.37192, 0.0, 3.163712], [12.122541, 0.0, 8.778492], [7.364023, 1.5035, 3.131838], [5.953732, 1.5035, 8.697938], [5.027093, 0.0, 4.122585], [3.632844, 0.0, 9.742876], [11.140268, 1.5035, 4.17832], [9.73858, 1.5035, 9.737185], [8.865909, 0.0, 4.972262], [7.438037, 0.0, 10.553285], [2.878685, 1.5035, 4.94557], [13.657767, 1.5035, 10.540982], [7.57457, -0.0, 1.826639], [6.137569, 0.0, 7.344478], [4.863604, -0.0, 13.007208], [1.502903, 1.5035, 1.698773], [12.26113, 1.5035, 7.371447], [10.778707, 1.5035, 12.940487], [3.174104, 0.0, 3.832372], [13.949564, 0.0, 9.428453], [9.256112, 1.5035, 3.826167], [7.826002, 1.5035, 9.401484], [10.746413, 0.0, 1.125001], [9.338901, 0.0, 6.738051], [7.911582, 0.0, 12.325339], [4.727679, 1.5035, 1.215203], [3.300816, 1.5035, 6.732297], [14.154011, 1.5035, 12.297578], [12.147188, 0.0, 4.443904], [10.739437, 0.0, 10.032476], [6.043272, 1.5035, 4.449657], [4.662343, 1.5035, 10.062524], [9.658888, 0.0, 17.403652], [8.427391, 0.0, 23.138171], [4.041571, 1.5035, 17.444534], [14.851952, 1.5035, 23.17456], [13.525055, 0.0, 18.268999], [12.256347, 0.0, 23.989123], [7.583786, 1.5035, 18.273816], [6.323536, 1.5035, 24.02398], [5.566924, 0.0, 19.46187], [16.439015, 0.0, 25.176087], [11.27699, 1.5035, 19.109673], [10.023635, 1.5035, 24.857716], [10.531274, -0.0, 14.34742], [9.202584, 0.0, 19.962281], [7.955945, 0.0, 25.695533], [4.763319, 1.5035, 14.360857], [15.664553, 1.5035, 20.291926], [14.382756, 1.5035, 26.020449], [14.651051, -0.0, 15.490807], [13.316985, 0.0, 21.092938], [12.095848, 0.0, 26.818657], [8.398015, 1.5035, 15.359437], [7.190627, 1.5035, 21.144238], [5.912675, 1.5035, 26.889291], [6.291173, 0.0, 16.248263], [5.082742, 0.0, 22.010635], [15.898994, 0.0, 27.644008], [12.098003, 1.5035, 16.361284], [10.857343, 1.5035, 22.05114], [9.615485, 1.5035, 27.812858], [15.631126, 0.0, 18.773445], [14.333302, 0.0, 24.505124], [9.401288, 1.5035, 18.533399], [8.15371, 1.5035, 24.270839], [12.6022, -0.0, 15.037871], [11.231905, 0.0, 20.673015], [10.000153, -0.0, 26.436479], [6.560449, 1.5035, 15.097997], [5.380525, 1.5035, 20.872685], [16.250526, 1.5035, 26.527013], [6.676718, 0.0, 18.023785], [5.43478, 0.0, 23.768618], [12.636498, 1.5035, 17.987571], [11.364085, 1.5035, 23.701162], [9.289892, -0.0, 15.666194], [8.064211, 0.0, 21.385264], [6.810953, 0.0, 27.091156], [3.51332, 1.5035, 15.712491], [14.275386, 1.5035, 21.484522], [13.031809, 1.5035, 27.286033]]}}, "run_times": ["r²SCAN relaxation of a strained layer in the DFT code, 2 runs (20 atoms): 17 to 54 s each on 16 vCPUs (AMD EPYC, Intel Xeon).", "r²SCAN bands and permittivity of a strained layer in the DFT code, 2 runs (20 atoms): 77 to 79 s each on 16 vCPUs (AMD EPYC).", "r²SCAN, HSE06, dielectric-dependent hybrid and spin–orbit levels of a strained layer in the DFT code, 2 runs (20 atoms): 54 to 61 s each on 16 vCPUs (AMD EPYC).", "r²SCAN relaxation of the superlattice (100 atoms): 112 s on 16 vCPUs (Intel Xeon)."]}